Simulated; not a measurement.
{"formula": "Ti4SnGeN2", "space_group": "P-6m2", "property": "relaxed structure and formation energy", "method": {"name": "r²SCAN", "program": "dft", "known_error": "On compounds other than oxides and halides in our tests, it missed measured formation enthalpies by 0.06 eV per atom and volumes by 1.6% on average. Its competing phases and elements may have used any of our builds. Put on one zero, their energies agreed within 0.13 meV per atom in nine of ten, but about one magnetic run in fifty ended in another state."}, "notes": ["A learned potential took the relaxation's first steps, and DFT finished it. No distortion of lower symmetry was looked for, except any that an order of spins or orbitals brings, so the crystal may be unstable against one.", "The values with spin–orbit coupling rest on a further run, with no atom moved. All the others leave it out.", "The hull is built from a list of measured and predicted phases of these elements, in the same method. Most of those were relaxed by a learned potential and then loosely by DFT, which in a few left the potential's cell as it was.", "In our tests the cohesive energies of 22 transition metals missed by 0.4 eV per atom on average, and a compound carries its elements' errors in proportion.", "The states at the Fermi level are averaged over about 0.1 eV.", "A label such as Ti1 counts that element's sites, in the structure's order.", "Our list of phases has no other structure of this formula, so none was compared."], "values": {"formation_energy_eV_per_atom": -1.222, "energy_above_hull_meV_per_atom": 56, "cohesive_energy_eV_per_atom": 5.65, "band_gap_eV": 0.0, "states_at_fermi_level_per_eV_per_atom": 0.62, "unenhanced_sommerfeld_coefficient_mJ_per_K2_per_mol_of_atoms": 1.47, "density_g_per_cm3": 6.3, "volume_Å3_per_atom": 13.53, "magnetic_order": "none", "formation_energy_with_spin_orbit_eV_per_atom": -1.223, "band_gap_with_spin_orbit_eV": 0.0, "states_at_fermi_level_with_spin_orbit_per_eV_per_atom": 0.62, "dimensions_of_bonding": 3, "is_polar": false, "nearest_neighbours_Å": {"Ti–N": 2.1, "Ti–Ge": 2.71, "Ti–Sn": 2.92}, "neighbours": {"Ti1": "3 N at 2.10 Å, 3 Ge at 2.71 Å and 9 Ti (3 at 2.87 and 6 at 3.07 Å)", "Ti2": "3 N at 2.10 Å, 9 Ti (3 at 2.87 and 6 at 3.07 Å) and 3 Sn at 2.92 Å", "Sn": "6 Ti at 2.92 Å and 6 Sn at 3.07 Å [anticuboctahedron]", "Ge": "6 Ti at 2.71 Å and 6 Ge at 3.07 Å [anticuboctahedron]", "N": "6 Ti at 2.10 Å [NTi₆ octahedron, angles 86 to 94°]"}, "lowest_mixture_of_other_formulas": [{"formula": "Ti3GeN", "space_group": "Cmcm", "share_of_atoms": 0.391, "formation_energy_eV_per_atom": -1.261, "structure_is_from": "OQMD"}, {"formula": "Ti6N5", "space_group": "C2/m", "share_of_atoms": 0.344, "formation_energy_eV_per_atom": -1.854, "structure_is_from": "Alexandria"}, {"formula": "Ti5Ge3N", "space_group": "P6_3/mcm", "share_of_atoms": 0.141, "formation_energy_eV_per_atom": -1.053, "structure_is_by_analogy": true}, {"formula": "Sn", "share_of_atoms": 0.125}], "energy_above_that_mixture_meV_per_atom": 56}, "structure": {"cell": {"a": 3.073, "c": 13.235}, "sites": [["Ti", "2g", 0, 0, 0.3455], ["Ti", "2h", "1/3", "2/3", 0.1748], ["Sn", "1a", 0, 0, 0], ["Ge", "1d", "1/3", "2/3", 0.5], ["N", "2i", "2/3", "1/3", 0.26]], "relaxed_in": "r²SCAN", "before_relaxation": {"source": "a calculated one from the Open Quantum Materials Database", "space_group": "P-6m2", "cell": {"a": 3.083, "c": 13.242}, "sites": [["Ti", "2g", 0, 0, 0.3449], ["Ti", "2h", "1/3", "2/3", 0.1747], ["Sn", "1a", 0, 0, 0], ["Ge", "1d", "1/3", "2/3", 0.5], ["N", "2i", "2/3", "1/3", 0.2591]]}}, "notes_on_the_results": {"notes": ["Through its 3 N, each Ti shares edges with 3 Ti, and corners with 9 Ti (Ti–N–Ti 94 to 180°). That count leaves out Sn and Ge.", "The formation energy is relative to ω-Ti (lower in r²SCAN than its usual form), grey Sn, diamond Ge and N₂ molecules.", "No lower state came from starting with parallel or opposed spins."]}, "run_times": {"relaxation_and_ground_state": ["The learned potential PET-MAD, first guess at the structure, which DFT may not use (8 atoms): 15 s on 4 vCPUs (AMD EPYC).", "r²SCAN single point, 10 runs (8 atoms): from 9 s (432 k-points, light settings) to 19 s (432 k-points, spin-polarised, light settings) on 4 vCPUs (AMD EPYC), summing to 2.4 min.", "r²SCAN single point, 2 runs (16 atoms, 288 k-points, spin-polarised, light settings): 15 to 17 s each on 16 vCPUs (AMD EPYC).", "r²SCAN relaxation (8 atoms, 432 k-points, 6 steps): 18 s on 4 vCPUs (AMD EPYC).", "r²SCAN relaxation (8 atoms, 1,024 k-points, 4 steps): 8 s on 16 vCPUs (AMD EPYC).", "r²SCAN single point with band energies (8 atoms, 507 k-points, bands at 164 k-points): 24 s on 4 vCPUs (AMD EPYC).", "r²SCAN single point with density of states (8 atoms, 300 k-points, 2,400-point k-mesh for the density of states): 14 s on 4 vCPUs (AMD EPYC).", "r²SCAN+SOC single point with density of states (8 atoms, 300 k-points, 2,400-point k-mesh for the density of states): 18 s on 16 vCPUs (AMD EPYC).", "Together these used 30 vCPU-minutes."]}}